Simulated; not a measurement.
{"step": "Mo((CH3)3CN)2* → Mo((CH3)3CN)* + (CH3)3CN*", "face": "tetragonal MoSi₂(112)", "about": "Part of a network of reactions for the thermal atomic layer deposition of MoSi2 on itself. The slab was cut from the crystal at rev-vdW-DF2's lattice (a = 3.215, c = 7.867 Å), and is 8.3 Å thick, with its lowest 57% of atoms held and Si outermost. In rev-vdW-DF2 it had the lowest surface energy of 19 endings of 9 low-index faces that aren't polar, each in its smallest cell, at chemical potentials midway between those of the film's equilibria with its two neighbouring solids. In rev-vdW-DF2's tests of this slab with Cl, CO and an adatom, a finer k-mesh than the energies' moved an energy of adsorption by up to 0.02 eV (1.8%), a wider cell (where the site was the same) by 0.03 eV (2.3%), and more held layers by 0.09 eV (7.4%), where the percentages are of those energies' mean size. Its outer atoms shift off their symmetric places, in patterns that lie within 0.02 eV a cell of one another. The film is taken to be this form of the crystal, though it may grow in another, or be amorphous.", "method": "Plane-wave PAW DFT in our DFT code. rev-vdW-DF2 made the structures and vibrations, from starts that learned potentials proposed, and r²SCAN+rVV10, optB88-vdW and RPBE are single points on those structures. optB88-vdW is close kin to rev-vdW-DF2, so their agreement shows little, and RPBE has no dispersion, so it binds large fragments too weakly. A star marks what is adsorbed. Each fragment is alone in its cell on a clean face, where a film that grows is crowded and rough. Energies are electronic, with no zero-point energy unless they say so. The slab is Mo32Si80, with its lowest 64 atoms held, in a cell of 1.65 nm² by 27.5 Å, with a dipole correction. Its k-mesh is 2×2 shifted for structures and 2×2 shifted for energies, which are extrapolated from a Gaussian smearing of 0.2 eV. Each energy had a search for lower electronic states. rev-vdW-DF2's also tested for a magnet, and the other methods have spin only where it found one. Wavenumbers are with the slab held still, so by the reduced mass the stretch of a bond to one of its atoms is too low, by up to about half where that atom is much the lighter. Reactants and products are each at their lowest found, and apart, from runs that aren't among those timed here. Atoms count as bonded within 1.22 times the sum of their covalent radii plus 0.1 Å, and hollows of different stacking aren't told apart.", "search": "The learned potential PET-MAD began 18 scans and 40 guesses with the bonds half made, and refined the lowest, which it also tried at 24 other places. Another learned potential climbed from 32 copies of the lowest tops. DFT tried 2 of the lowest paths, and a lower one may exist. Moves between sites and conformers are taken to be faster than the step. One calculator jumped between all these structures, which is the likely cause of any warning on its trajectory's energy.", "known_errors": ["Against 15 barriers of small molecules on Ru, Rh, Ir and NiAl, derived from measurements (three are those of functionals that match molecular beams, one of them RPBE), the mean absolute error was 0.41 eV (46% of the mean size) in rev-vdW-DF2, 0.50 (55%) in r²SCAN+rVV10, 0.35 (39%) in optB88-vdW and 0.16 (18%) in RPBE. On average rev-vdW-DF2 put the 7 from the gas 0.56 eV (77%) too low, the 5 splittings on the surface 0.29 eV (31%) too low and the 3 recombinations 0.28 eV (22%) too high. In rev-vdW-DF2, 29 differences between them of over 0.2 eV (0.87 on average) were 58% off, and 86% had the right sign. So rev-vdW-DF2 missed our pass mark (0.2 eV and 25%, with differences under 50% off and 85% right in sign). RPBE met it. Trends between faces are barely tested. No measured case had a halogen, a precursor or a large ligand, or was on Mo or a silicide.", "In all 26 whole reactions that were checked against tabulated enthalpies (of metal halides, carbonyls and RuO₄), all four methods put the way from the gaseous precursor to the film too far uphill, by a mean 1.6 to 1.9 eV a molecule (47% to 57% of the mean size). Their spread doesn't show this error, and how it's shared among the steps is unknown.", "A random 162 steps were searched again on PET-MAD alone, about three times as hard and from another seed. In rev-vdW-DF2 its top was over 0.1 eV lower (about 14% of a typical barrier) in 24, and that much higher in 11. Only 10 of the lower ones were converged saddles that lead to the products, and those were at most 0.5 eV lower.", "As a test of the program alone, VASP made r²SCAN+rVV10 single points on the same structures for 1099 steps of smaller fragments without spin. Its barriers differed from our DFT code's by a mean 0.004 eV (0.6% of their mean size), and by at most 0.03."], "outcome": "The top is a saddle that was converged on DFT's forces, with a negative curvature along its mode. DFT relaxations from its two sides gave the structures before and after it. Those could stop at 0.05 eV/Å, so either may be a shelf and no true minimum.", "top_above_the_reactants_eV": {"rev-vdW-DF2": 1.24, "r²SCAN+rVV10": 1.34, "optB88-vdW": 1.24, "RPBE": 1.39, "range": "0.15 eV, 12% of their mean size (0.10 eV without RPBE)"}, "reaction_energy_eV": {"rev-vdW-DF2": -0.15, "r²SCAN+rVV10": -0.09, "optB88-vdW": -0.14, "RPBE": -0.35, "range": "0.26 eV, 142% of their mean size (0.06 eV without RPBE)", "signs": "agree"}, "rates": {"about": "By transition-state theory, at kT/h over the highest in free energy of the top and the two sides, with no tunnelling, diffusion or count of equivalent paths. Where two fragments meet, a constant is per site, and is to be multiplied by both coverages. The adsorbate's atoms vibrate harmonically on a rigid slab, with imaginary modes and those under 50 cm⁻¹ raised to that, which understates the entropy of what is loosely bound.", "°C": [200, 300, 400], "forward": {"rev-vdW-DF2_zero_point_change_to_the_top_eV": -0.02, "rev-vdW-DF2_prefactor_over_the_top_at_300_°C_per_s": "1.7e+12", "log10_rate_constant_per_s": {"rev-vdW-DF2": [-0.8, 1.5, 3.1], "r²SCAN+rVV10": [-1.8, 0.6, 2.4], "optB88-vdW": [-0.7, 1.5, 3.1], "RPBE": [-2.4, 0.2, 2.0], "range": [1.7, 1.3, 1.1], "range_without_RPBE": [1.1, 0.9, 0.7]}}, "backward": {"rev-vdW-DF2_zero_point_change_to_the_top_eV": -0.02, "rev-vdW-DF2_prefactor_over_the_top_at_300_°C_per_s": "6.5e+11", "log10_rate_constant_per_s": {"rev-vdW-DF2": [-2.8, -0.3, 1.5], "r²SCAN+rVV10": [-3.3, -0.6, 1.2], "optB88-vdW": [-2.7, -0.1, 1.6], "RPBE": [-6.5, -3.3, -1.0], "range": [3.8, 3.2, 2.6], "range_without_RPBE": [0.6, 0.5, 0.4]}}}, "in_rev-vdW-DF2": {"apart": {"Mo((CH3)3CN)2*": "Mo to 2 Mo and 5 Si; N to 1 Mo and 1 Si; N to 1 Si", "Mo((CH3)3CN)*": "Mo to 2 Mo and 5 Si; N to 1 Si", "(CH3)3CN*": "N to 1 Mo and 2 Si"}, "along_the_path": {"before": {"eV_against_the_top_on_the_structures_mesh": -0.02, "parting_Mo1–N29_Å": 2.33, "bonded": "Mo to 2 Mo and 5 Si; N to 1 Si; N to 1 Mo and 2 Si"}, "top": {"eV_against_the_top_on_the_structures_mesh": 0.0, "parting_Mo1–N29_Å": 2.51, "bonded": "Mo to 2 Mo and 5 Si; N to 1 Si; N to 1 Mo and 2 Si"}, "after": {"eV_against_the_top_on_the_structures_mesh": -0.61, "parting_Mo1–N29_Å": 3.42, "bonded": "Mo to 2 Mo and 5 Si; N to 1 Si; N to 2 Si"}}, "at_the_top": {"bonds_to_the_slab_Å": {"Mo1–Si(s)": [2.49, 2.49, 2.56, 2.63, 2.73], "Mo1–Mo(s)": [2.84, 3.31], "N15–Si(s)": [1.76], "N29–Si(s)": [1.83, 1.91], "N29–Mo(s)": [2.45]}, "own_bonds_Å": {"C2–C6": 1.54, "C6–C7": 1.53, "C6–C11": 1.54, "Mo1–N15": 2.03, "C6–N15": 1.47, "Mo1–H18": 2.15, "C16–C20": 1.53, "C20–C21": 1.54, "C20–C25": 1.53, "Mo1–N29": 2.51, "C20–N29": 1.55}, "bader_charge_e": -1.9, "bader_charges_e": {"Mo1": 0.6, "C2": 0.02, "C6": 0.37, "C7": 0.02, "C11": 0.01, "N15": -1.48, "C16": -0.02, "C20": 0.29, "C21": 0.0, "C25": 0.01, "N29": -1.72}, "work_function_eV": {"clean": 4.59, "with_it": 3.79}, "d_band_centre_of_the_bonded_atoms_when_clean_eV": -0.28, "largest_move_of_a_slab_atom_Å": 0.54, "wavenumbers_cm-1": "44 58 74 78 104 116 138 145 168 182 193 234 238 241 250 255 269 285 300 326 349 360 367 377 410 449 459 505 512 574 592 725 773 811 881 890 898 898 922 928 979 1002 1002 1005 1013 1134 1163 1183 1187 1204 1215 1334 1338 1340 1347 1368 1370 1386 1418 1419 1423 1425 1431 1436 1441 1444 1454 1458 1486 2767 2924 2927 2931 2934 2943 2956 2990 2995 2999 2999 3005 3006 3010 3016 3016 3030 3036", "structure_Å": "Mo1 0.00 0.00 0.66; C2 -1.03 3.35 3.39; H3 -1.06 4.13 2.62; H4 -2.02 2.87 3.43; H5 -0.84 3.83 4.36; C6 0.07 2.32 3.08; C7 0.15 1.29 4.21; H8 0.41 1.79 5.15; H9 0.93 0.54 4.00; H10 -0.81 0.77 4.37; C11 1.43 3.04 2.99; H12 1.41 3.82 2.21; H13 1.67 3.51 3.95; H14 2.23 2.32 2.73; N15 -0.20 1.69 1.78; C16 -0.93 -1.61 2.76; H17 -0.97 -1.75 3.86; H18 -0.21 -0.76 2.66; H19 -0.49 -2.52 2.32; C20 -2.34 -1.34 2.23; C21 -3.17 -2.60 2.50; H22 -2.79 -3.46 1.93; H23 -3.12 -2.84 3.57; H24 -4.23 -2.46 2.23; C25 -2.99 -0.13 2.91; H26 -2.46 0.80 2.66; H27 -2.98 -0.27 4.00; H28 -4.04 -0.03 2.59; N29 -2.28 -1.05 0.71; Si(s) 0.24 -0.18 -1.81; Mo(s) -2.14 0.61 -1.10; Mo(s) 1.03 -2.58 -1.13; Si(s) -1.33 -2.13 -0.41; Si(s) 1.80 1.50 -0.53; Si(s) -0.56 2.38 0.20; Si(s) 2.37 -0.81 0.14; Si(s) -4.03 -0.88 -0.02"}}, "notes": ["Whatever has over nine atoms other than H is in a wider cell than the rest. Each energy is taken against its own cell's clean slab."], "doubts": ["Some of these results are doubtful; see the notes after them."], "notes_on_the_results": {"doubts": ["On a rigid slab the saddle has no imaginary mode, so its lowest one is left out of the rates."]}, "run_times": ["a search for a fragment's poses with the learned potential PET-MAD (141 atoms): 1,834 s on 16 vCPUs (AMD EPYC).", "a search for a step's saddles with the learned potential PET-MAD (141 atoms): 1,640 s on 16 vCPUs (AMD EPYC).", "rev-vdW-DF2 search for a saddle and its ends in our DFT code, with the learned potential PET-MAD choosing the steps, 2 runs (141 atoms): 932 to 4,932 s each on 16 vCPUs (AMD EPYC).", "rev-vdW-DF2 relaxation of a slab in our DFT code (112 atoms): 64 s on 16 vCPUs (AMD EPYC).", "rev-vdW-DF2 single point on a slab in our DFT code, with a search for lower electronic states, 3 runs (112 to 141 atoms): 41 to 309 s each on 16 vCPUs (AMD EPYC, Intel Xeon).", "r²SCAN+rVV10 single point on a slab in our DFT code, with a search for lower electronic states, 2 runs (112 to 141 atoms): 120 to 249 s each on 16 vCPUs (AMD EPYC, Intel Xeon).", "optB88-vdW single point on a slab in our DFT code, with a search for lower electronic states, 2 runs (112 to 141 atoms): 40 to 72 s each on 16 vCPUs (AMD EPYC).", "RPBE single point on a slab in our DFT code, with a search for lower electronic states, 2 runs (112 to 141 atoms): 36 to 50 s each on 16 vCPUs (AMD EPYC, Intel Xeon).", "searches for saddles and their ends with a learned potential, and not DFT (141 atoms): 31 s on one shared H100.", "rev-vdW-DF2 force constants of an adsorbate by finite differences in our DFT code, 5 runs (141 atoms): 919 to 3,991 s each on 16 vCPUs (AMD EPYC, Intel Xeon)."]}